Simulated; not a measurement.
{"material": "amorphous SiO₂/largely crystalline HfO₂ with an oxide layer of 50% Ba and 50% Ca", "family": "dipole layers between amorphous silica and largely crystalline hafnia", "design": {"dopant": "Ca", "codopant": "Ba", "share": 50}, "added_cations_1e14_per_cm2": {"Ba": 3.63, "Ca": 3.63}, "method": "Learned potentials made this structure. NEP89 quenched the two films, and PET-MAD relaxed them, and then, with every mass set to 25 u, melted the middle of the stack at 5000 K, held it at 3200 K for 4.5 ps, cooled it to 1400 K in 9 ps and then to 100 K, and relaxed it. r²SCAN at 500 eV (PAW, Γ point, dipole correction) then relaxed it for up to 12 steps, towards 0.12 eV/Å. Atoms tagged 0 stayed where the potentials put them, and those tagged 2 moved as one body. The undoped stacks' and crystalline oxides' values were calculated beforehand in the DFT code, with the same PAW files. A threshold shift is the vacuum step of a blank, which is the same stack with a layer of HfO₂, less this stack's.", "check_against_measurements": "This method missed its check: for six elements, differences between mean shifts were 0.32 V off, where 0.25 was allowed and predicting no change gives 0.44. That supports a large change's direction, and not its size. The other quantities are unchecked. No measured shift was compared for Ba. No measured shift was compared for Ca.", "limits": "There is no silicon channel, gate metal or fixed charge, and the layer was put at the interface by hand. The potentials have no explicit long-range electrostatics. PET-MAD's energies favour large dipoles more than r²SCAN's do, so it probably exaggerates differences between layers. The slab's free faces can set its gap. The melt's height is fixed by an assumed volume for each oxide, which the added thickness mostly repeats.", "note": "This is one small glass. Its step scatters from glass to glass by 0.6 to 1.2 V, depending on the layer, so only the mean of many is a prediction. A state's shares are as the DFT code divides it among the atoms, and another division would give other shares.", "zero_of_the_shifts": "The blank only adds HfO₂ to HfO₂, which should shift nothing, yet its vacuum step lies 0.26 ± 0.05 V from that of the stack with no layer, for an unknown cause. So the zero of these shifts is unsure by about that much, and those from the blank were mostly more negative than the measured ones.", "threshold_shift_of_all_cells_V": {"mean": -1.093, "standard_error": 0.077, "cells": 128, "mean_from_the_stack_with_no_layer": -0.828}, "r2SCAN": {"vacuum_step_hafnia_less_silica_eV": 0.12, "slab_gap_eV": 3.857, "highest_filled_state_shares": {"O": 0.95, "Si": 0.0, "Hf": 0.05, "Ba": 0.0, "Ca": 0.0}, "lowest_empty_state_shares": {"O": 0.67, "Si": 0.24, "Hf": 0.01, "Ba": 0.05, "Ca": 0.02}, "threshold_shift_V": -1.535, "largest_force_left_eV_per_angstrom": 0.205, "dopants": {"Ba": {"effective_coordination_number": 5.74, "oxygen_bond_angstrom": 2.741, "share_of_its_oxygens_on_Si": 0.78, "share_of_its_oxygens_on_Hf": 0.39}, "Ca": {"effective_coordination_number": 4.69, "oxygen_bond_angstrom": 2.295, "share_of_its_oxygens_on_Si": 0.35, "share_of_its_oxygens_on_Hf": 0.71}}, "Si_O_Si_bridges": 42, "oxygens_on_one_Si": 12, "O_O_bonds": 0}, "structure_from_the_learned_potentials": {"cell_angstrom": [10.5, 10.5, 29.0], "elements": "O O O O O Si Si O Si Si Si O Si Si O O O Si O Si Si O O Si Si Si O O O O O Si O O O O O O O O Si O O O Si O O O O O O O O Si O O O Si Si O Si Si Si O Si O Si O O O O O Hf O O O Hf O Hf O O O O O O O Hf O O O Hf Hf O O O O Hf O O O O O O Hf Hf O Hf O Hf O O Hf O O Hf Hf O O Hf O Hf O Hf O Hf O Hf O O Hf O Hf O O Hf O O O O O O O Hf Hf Ba Ca O O Ca Ba Ca Ca O Ba O Ba O O O O", "tags": "1010110000001111001011010011000100110011101000010101110010110100101101102112222212121122122122212121111111122221112221122112111222121212212112111111111111111111", "positions_angstrom": [[0.594, 9.036, 11.703], [6.463, 9.793, 5.239], [9.228, 4.943, 10.19], [7.145, 3.904, 5.62], [7.297, 6.453, 15.197], [9.279, 0.899, 8.97], [5.062, 9.721, 6.077], [4.737, 3.018, 6.163], [2.286, 0.317, 6.157], [1.471, 7.931, 7.426], [6.609, 5.971, 8.512], [3.157, 4.156, 7.893], [9.928, 3.957, 14.521], [9.577, 6.409, 10.898], [1.397, 8.364, 9.026], [2.291, 5.441, 10.19], [5.326, 6.929, 8.138], [5.747, 4.28, 6.355], [2.154, 4.37, 12.664], [3.699, 2.698, 7.353], [0.29, 8.834, 10.16], [4.937, 3.127, 11.129], [3.79, 0.089, 5.521], [5.706, 6.117, 14.932], [8.681, 3.822, 6.188], [6.807, 9.943, 8.506], [9.988, 10.232, 9.781], [5.595, 7.718, 11.767], [4.597, 8.189, 5.968], [6.177, 4.528, 7.906], [0.676, 4.201, 8.532], [4.069, 2.187, 10.171], [8.748, 3.639, 7.808], [8.982, 10.395, 5.3], [8.42, 3.84, 15.212], [6.712, 6.099, 10.097], [1.889, 9.407, 6.868], [8.011, 6.479, 7.792], [9.635, 2.325, 9.776], [7.632, 0.774, 8.985], [2.17, 4.194, 9.185], [4.516, 2.015, 8.572], [2.995, 1.222, 13.501], [9.978, 0.842, 7.516], [9.97, 1.032, 5.9], [5.452, 10.163, 7.616], [8.366, 7.775, 5.477], [2.493, 2.813, 10.029], [2.732, 6.909, 7.174], [3.734, 9.276, 12.778], [0.962, 0.732, 5.293], [4.868, 7.345, 14.171], [3.842, 0.759, 10.974], [4.284, 7.758, 12.739], [9.45, 2.54, 5.541], [2.49, 1.681, 7.03], [8.23, 7.06, 11.724], [7.912, 9.303, 5.818], [6.866, 7.574, 10.822], [6.834, 8.865, 9.808], [9.066, 6.73, 6.532], [1.976, 5.689, 11.792], [4.341, 6.862, 6.828], [4.889, 5.607, 5.923], [4.025, 0.361, 12.576], [9.337, 5.275, 5.85], [9.705, 3.822, 9.081], [5.519, 0.717, 13.108], [0.046, 7.358, 6.862], [0.389, 6.233, 11.844], [9.74, 7.577, 9.825], [7.828, 9.237, 7.452], [9.562, 9.372, 22.221], [1.176, 7.191, 18.542], [1.532, 1.256, 17.818], [0.175, 0.622, 21.941], [6.894, 7.621, 23.312], [5.743, 2.371, 23.751], [4.303, 2.37, 22.231], [2.934, 9.363, 23.694], [10.337, 5.433, 15.212], [0.49, 5.872, 23.757], [1.581, 2.362, 20.092], [5.743, 5.875, 23.751], [7.012, 2.493, 19.43], [7.036, 4.938, 17.724], [6.895, 4.122, 23.317], [2.933, 5.866, 23.705], [4.052, 9.393, 20.038], [0.176, 4.12, 21.944], [9.56, 2.372, 22.224], [2.703, 7.797, 19.67], [2.897, 0.62, 21.746], [5.423, 4.12, 21.935], [2.934, 2.362, 23.71], [3.861, 7.598, 18.059], [9.561, 5.872, 22.22], [4.105, 2.248, 20.052], [0.491, 2.369, 23.761], [0.732, 9.128, 16.311], [6.673, 5.757, 19.996], [6.432, 7.763, 18.458], [9.081, 9.222, 19.839], [8.136, 0.789, 19.544], [0.284, 2.62, 18.562], [9.42, 2.493, 20.135], [8.544, 5.465, 16.536], [5.424, 7.618, 21.926], [4.306, 5.868, 22.23], [2.9, 7.608, 21.745], [8.182, 2.375, 23.689], [8.046, 7.358, 19.6], [5.223, 9.46, 16.04], [3.777, 5.908, 20.055], [1.643, 7.617, 23.33], [1.641, 4.117, 23.337], [8.151, 4.122, 21.732], [4.319, 4.167, 18.184], [5.308, 5.939, 18.382], [8.15, 0.626, 21.732], [6.891, 0.622, 23.314], [9.288, 5.846, 20.121], [2.694, 0.703, 19.519], [8.182, 9.372, 23.682], [2.975, 3.934, 19.647], [1.473, 9.511, 19.484], [0.055, 8.774, 18.124], [2.898, 4.109, 21.753], [0.492, 9.369, 23.758], [4.308, 9.368, 22.223], [0.263, 2.635, 14.988], [1.643, 0.618, 23.332], [3.88, 0.427, 17.857], [0.179, 7.622, 21.936], [8.023, 4.199, 19.545], [5.743, 9.372, 23.744], [8.183, 5.875, 23.684], [9.337, 3.993, 17.884], [8.153, 7.619, 21.729], [9.081, 7.288, 17.712], [6.594, 0.023, 18.612], [5.421, 0.622, 21.929], [6.33, 0.088, 14.875], [5.148, 9.306, 18.025], [7.258, 4.023, 12.319], [8.784, 1.668, 15.984], [8.239, 10.249, 14.684], [9.408, 0.928, 18.024], [5.441, 2.185, 17.935], [9.815, 8.343, 14.071], [4.024, 3.368, 13.246], [2.355, 0.271, 16.091], [1.55, 4.21, 18.294], [2.179, 5.888, 16.514], [9.692, 3.868, 12.921], [0.757, 1.92, 12.276], [3.044, 6.827, 12.27], [6.456, 1.663, 15.916], [4.919, 5.948, 16.317], [5.521, 4.84, 13.931]]}, "structure_after_r2SCAN": {"cell_angstrom": [10.5, 10.5, 29.0], "elements": "O O O O O Si Si O Si Si Si O Si Si O O O Si O Si Si O O Si Si Si O O O O O Si O O O O O O O O Si O O O Si O O O O O O O O Si O O O Si Si O Si Si Si O Si O Si O O O O O Hf O O O Hf O Hf O O O O O O O Hf O O O Hf Hf O O O O Hf O O O O O O Hf Hf O Hf O Hf O O Hf O O Hf Hf O O Hf O Hf O Hf O Hf O Hf O O Hf O Hf O O Hf O O O O O O O Hf Hf Ba Ca O O Ca Ba Ca Ca O Ba O Ba O O O O", "tags": "1010110000001111001011010011000100110011101000010101110010110100101101102112222212121122122122212121111111122221112221122112111222121212212112111111111111111111", "positions_angstrom": [[0.649, 9.06, 11.63], [6.463, 9.793, 5.239], [9.163, 4.976, 10.092], [7.145, 3.904, 5.62], [7.38, 6.314, 14.755], [9.267, 0.897, 8.957], [5.062, 9.721, 6.077], [4.737, 3.018, 6.163], [2.286, 0.317, 6.157], [1.471, 7.931, 7.426], [6.609, 5.971, 8.512], [3.157, 4.156, 7.893], [10.11, 3.752, 13.905], [9.551, 6.41, 10.815], [1.429, 8.371, 9.01], [2.311, 5.354, 10.202], [5.326, 6.929, 8.138], [5.747, 4.28, 6.355], [2.309, 4.717, 12.866], [3.699, 2.698, 7.353], [0.296, 8.82, 10.108], [4.821, 2.965, 11.122], [3.79, 0.089, 5.521], [5.842, 5.858, 14.405], [8.681, 3.822, 6.188], [6.807, 9.943, 8.506], [9.977, 10.223, 9.762], [5.636, 7.874, 11.762], [4.597, 8.189, 5.968], [6.177, 4.528, 7.906], [0.676, 4.201, 8.532], [3.97, 2.08, 10.13], [8.748, 3.639, 7.808], [8.982, 10.395, 5.3], [8.533, 3.655, 14.462], [6.671, 6.121, 10.09], [1.889, 9.407, 6.868], [8.011, 6.479, 7.792], [9.618, 2.312, 9.75], [7.623, 0.788, 8.972], [2.16, 4.142, 9.183], [4.516, 2.015, 8.572], [3.25, 1.244, 13.37], [9.978, 0.842, 7.516], [9.97, 1.032, 5.9], [5.452, 10.163, 7.616], [8.366, 7.775, 5.477], [2.414, 2.718, 9.967], [2.732, 6.909, 7.174], [3.79, 9.304, 12.89], [0.962, 0.732, 5.293], [4.683, 7.009, 13.967], [3.709, 0.598, 10.814], [4.258, 7.766, 12.626], [9.45, 2.54, 5.541], [2.49, 1.681, 7.03], [8.261, 7.125, 11.633], [7.912, 9.303, 5.818], [6.869, 7.586, 10.806], [6.847, 8.874, 9.774], [9.066, 6.73, 6.532], [1.994, 5.795, 11.752], [4.341, 6.862, 6.828], [4.889, 5.607, 5.923], [4.151, 0.324, 12.389], [9.337, 5.275, 5.85], [9.709, 3.817, 9.081], [5.736, 0.544, 12.567], [0.046, 7.358, 6.862], [0.375, 6.248, 11.743], [9.766, 7.574, 9.74], [7.828, 9.237, 7.452], [9.755, 8.943, 21.54], [1.363, 6.848, 17.908], [1.798, 0.89, 17.145], [0.368, 0.193, 21.261], [7.086, 7.192, 22.631], [5.935, 1.943, 23.07], [4.496, 1.941, 21.551], [3.127, 8.934, 23.013], [10.435, 5.219, 14.633], [0.683, 5.443, 23.076], [1.78, 1.948, 19.424], [5.936, 5.446, 23.07], [7.248, 2.05, 18.73], [7.256, 4.558, 17.108], [7.087, 3.693, 22.636], [3.126, 5.438, 23.024], [4.272, 8.972, 19.354], [0.368, 3.691, 21.264], [9.752, 1.943, 21.543], [2.927, 7.396, 18.992], [3.09, 0.191, 21.065], [5.615, 3.691, 21.254], [3.126, 1.933, 23.029], [4.08, 7.181, 17.356], [9.754, 5.443, 21.539], [4.302, 1.809, 19.38], [0.683, 1.94, 23.08], [0.977, 8.777, 15.733], [6.863, 5.321, 19.364], [6.639, 7.304, 17.801], [9.289, 8.801, 19.206], [8.381, 0.359, 18.895], [0.528, 2.226, 17.883], [9.636, 2.081, 19.443], [8.691, 5.196, 15.926], [5.617, 7.189, 21.245], [4.498, 5.439, 21.55], [3.093, 7.179, 21.065], [8.374, 1.947, 23.008], [8.243, 6.924, 18.95], [5.77, 9.087, 15.403], [3.959, 5.502, 19.367], [1.835, 7.188, 22.65], [1.833, 3.688, 22.656], [8.343, 3.693, 21.051], [4.55, 3.706, 17.591], [5.485, 5.499, 17.76], [8.343, 0.197, 21.051], [7.084, 0.194, 22.634], [9.49, 5.416, 19.406], [2.919, 0.29, 18.85], [8.374, 8.944, 23.001], [3.159, 3.52, 18.981], [1.683, 9.132, 18.879], [0.26, 8.467, 17.542], [3.09, 3.681, 21.072], [0.684, 8.941, 23.077], [4.5, 8.939, 21.542], [0.385, 2.449, 14.505], [1.835, 0.189, 22.652], [4.1, -0.056, 17.158], [0.371, 7.194, 21.256], [8.228, 3.765, 18.876], [5.935, 8.943, 23.064], [8.375, 5.447, 23.003], [9.495, 3.514, 17.138], [8.345, 7.191, 21.049], [9.286, 6.963, 17.03], [6.826, -0.42, 18.004], [5.613, 0.193, 21.249], [6.639, -0.08, 14.284], [5.416, 8.873, 17.35], [7.371, 3.317, 12.002], [8.908, 1.637, 15.556], [8.559, 10.319, 14.038], [9.674, 0.43, 17.377], [5.6, 1.734, 17.363], [9.825, 8.089, 13.886], [4.064, 3.452, 13.226], [2.616, -0.107, 15.426], [1.747, 3.837, 17.625], [2.316, 5.623, 15.827], [9.996, 3.565, 12.31], [0.796, 1.329, 12.093], [2.975, 7.086, 11.927], [6.608, 1.494, 15.318], [5.082, 5.286, 15.691], [5.827, 4.791, 13.198]]}, "run_times": ["melt and quench of 2 cells with the learned potential PET-MAD, 64 runs (160 atoms): 1,966 to 6,242 s each on 4 vCPUs (AMD EPYC, Intel Xeon).", "r²SCAN relaxation, 128 runs (160 atoms): 118 to 1,112 s each on 16 vCPUs (AMD EPYC, Intel Xeon).", "HSE06 single point, 4 runs (160 atoms): 519 to 1,405 s each on 16 vCPUs (AMD EPYC, Intel Xeon)."]}